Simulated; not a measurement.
{"formula": "Cs3La2AcSe6", "space_group": "C2/m", "property": "Bader charges", "method": {"name": "r²SCAN+rVV10, with Bader's analysis of the density", "program": "our DFT code", "known_error": "In our tests on over 100 crystals, our DFT code's and VASP's mean charges of an element differed by 0.01 e in the median, and by about 0.3 e at most, in perchlorates, where our DFT code's match a calculation with all the electrons."}, "notes": ["A Bader charge is not an oxidation state: in a salt it's usually smaller, and in an alloy it also counts how the atoms share the space.", "Our own script averages the atoms' charges, and gives any maximum of the density on a bond between two like atoms of a non-metal or metalloid to those atoms.", "The values leave out spin–orbit coupling.", "The remaining notes are on the crystal's structure and ground state.", "The gap in r²SCAN+rVV10 is typically 20 to 30% too narrow, by our tests.", "With spin–orbit coupling a gap in r²SCAN+rVV10 is usually too narrow, so it needn't be nearer the real one than the gap without."], "structure": {"cell": {"a": 7.799, "b": 13.507, "c": 8.724, "beta": 107.34}, "sites": [["Cs", "2a", 0, 0, 0], ["Cs", "4g", 0, 0.3346, 0], ["La", "4h", 0, 0.1668, 0.5], ["Ac", "2d", 0, 0.5, 0.5], ["Se", "4i", 0.2241, 0, 0.6947], ["Se", "8j", 0.2355, 0.3296, 0.6953]], "relaxed_in": "r²SCAN+rVV10", "starting_structure": "a calculated one from the Alexandria database"}, "values": {"mean_charges_e": {"Cs": 0.78, "La": 1.87, "Ac": 2.0, "Se": -1.34}, "mean_basin_volumes_Å3": {"Cs": 39.6, "La": 22.7, "Ac": 26.2, "Se": 41.4}}, "ground_state": {"method": "r²SCAN+rVV10", "program": "our DFT code", "energy_above_hull_meV_per_atom": 2, "magnetic_order": "none"}, "run_times": {"this_property": ["Our DFT code, r²SCAN+rVV10 single point with Bader charges (12 atoms, 100 k-points): 27 s on 16 vCPUs (Intel Xeon)."]}}